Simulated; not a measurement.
{"material": "amorphous La₀.₆Ba₀.₄O₁.₃ on 4H-SiC", "family": "amorphous insulators on GaN and silicon carbide", "design": {"channel": "4H-SiC", "host": "La", "guest": "Ba", "share": 0.4, "nitrogen": 0}, "what": "one cell of amorphous La₀.₆Ba₀.₄O₁.₃", "formula": "Ba16La24O52", "method": "Quenched from the melt with the learned potential PET-MAD, which also gave the vibrations, and relaxed with its cell in r²SCAN (our DFT code). The gap with vibrations is from one snapshot, so its difference from the gap at rest is noisy. A gap is at Γ. It passes over one filled level for every 20 anions, and up to as many empty ones that are spread over fewer than ten atoms. The optical permittivity is from r²SCAN in VASP.", "check_against_measurements": {"summary": "Barriers for holes were compared with 18 photoemission values from three groups, mostly of simple oxides on GaN. A change of insulator within one group's values was 0.63 eV off, against 1.03 eV for predicting no change, but among the metal oxides alone it was hardly better than predicting no change. Barriers for electrons failed the same check (1.6 eV off, no better than no change), and oxynitrides, the interface's own dipole and the other properties are unchecked.", "properties": {"barrier for holes": {"bar": "missed, with an error in a change of 0.63 eV, where 0.5 was allowed and predicting no change gives 1.03", "least_change_taken_as_resolved": "0.65 eV"}}, "failed": {"barrier for electrons": "an error in a change of 1.63 eV, against a bar of 0.50 and 1.60 for predicting no change"}}, "caveats": ["The hybrid's gaps of these glasses can miss those of real films by about 2 eV either way. Silica's is 9.9 eV against a measured 8.9 (Afanas'ev and Stesmans, 2000), and MgO's barriers on GaN are 2.3 eV for holes and 0.1 for electrons, against a measured 1.2 and 2.8 (Supardan and colleagues, 2019)."], "caution": "Some of these results are doubtful; see the notes after them.", "quench_ps": 13.8, "partly_crystallised": false, "density_g_cm3": 5.549, "optical_permittivity_zz": 3.866, "gap_ev": {"r2scan": 2.937, "hse06": 3.861, "dielectric_dependent_pbe0": 4.663, "dielectric_dependent_pbe0_with_vibrations": 4.418}, "cations": {"Ba": {"anions_around": 5.125, "median_bond_angstrom": 2.685}, "La": {"anions_around": 5.625, "median_bond_angstrom": 2.423}}, "largest_force_left_ev_angstrom": 0.037, "structure_from_learned_potential": {"lattice_angstrom": [[12.342, 0.0, 0.0], [0.0, 12.342, 0.0], [0.0, 0.0, 12.342]], "sites_fractional": [["La", 0.6971, 0.121, 0.7055], ["Ba", 0.1846, 0.2769, 0.0192], ["La", 0.0689, 0.2529, 0.4818], ["O", 0.6371, 0.5452, 0.6825], ["La", 0.2742, 0.8197, 0.7271], ["La", 0.4894, 0.956, 0.4941], ["O", 0.5949, 0.4868, 0.1281], ["O", 0.9006, 0.5578, 0.6967], ["Ba", 0.5027, 0.2975, 0.4379], ["La", 0.0219, 0.7513, 0.9166], ["La", 0.2323, 0.6518, 0.0901], ["La", 0.5674, 0.376, 0.7514], ["O", 0.9056, 0.3128, 0.3718], ["O", 0.1427, 0.5855, 0.2396], ["La", 0.8064, 0.9672, 0.9634], ["La", 0.2022, 0.9726, 0.4893], ["O", 0.837, 0.0524, 0.3135], ["Ba", 0.2867, 0.1317, 0.2807], ["O", 0.9253, 0.1816, 0.59], ["O", 0.6555, 0.9781, 0.83], ["O", 0.1168, 0.097, 0.1301], ["O", 0.977, 0.9357, 0.9039], ["Ba", 0.3193, 0.1696, 0.7018], ["La", 0.2709, 0.4238, 0.2666], ["O", 0.6706, 0.2852, 0.589], ["La", 0.9983, 0.4798, 0.3155], ["Ba", 0.0406, 0.6684, 0.5955], ["O", 0.1013, 0.1003, 0.3807], ["O", 0.6643, 0.2382, 0.3168], ["La", 0.8092, 0.2605, 0.9641], ["O", 0.3296, 0.8347, 0.5524], ["Ba", 0.9874, 0.0043, 0.7119], ["Ba", 0.0251, 0.909, 0.229], ["O", 0.1564, 0.302, 0.6496], ["Ba", 0.5093, 0.6333, 0.9942], ["O", 0.3014, 0.4608, 0.0721], ["O", 0.5731, 0.9792, 0.0758], ["Ba", 0.4731, 0.6268, 0.5881], ["O", 0.0595, 0.4773, 0.487], ["O", 0.0853, 0.798, 0.7484], ["O", 0.6361, 0.7596, 0.2404], ["O", 0.3972, 0.4174, 0.6688], ["La", 0.7713, 0.6929, 0.1146], ["La", 0.7865, 0.1721, 0.4551], ["O", 0.002, 0.3173, 0.9274], ["O", 0.2394, 0.6111, 0.6564], ["O", 0.8674, 0.3355, 0.1327], ["O", 0.5325, 0.1863, 0.774], ["O", 0.1574, 0.6048, 0.9215], ["La", 0.247, 0.4447, 0.553], ["O", 0.137, 0.8133, 0.0616], ["La", 0.4991, 0.073, 0.9261], ["Ba", 0.0012, 0.4771, 0.0465], ["O", 0.0996, 0.3419, 0.2171], ["O", 0.0894, 0.8316, 0.4287], ["O", 0.1898, 0.0029, 0.6768], ["O", 0.8642, 0.8425, 0.1123], ["O", 0.7491, 0.3898, 0.8367], ["O", 0.3529, 0.5365, 0.4103], ["Ba", 0.7695, 0.4633, 0.5429], ["La", 0.7282, 0.4022, 0.2415], ["O", 0.3435, 0.924, 0.3303], ["O", 0.4074, 0.2985, 0.2261], ["La", 0.6735, 0.0998, 0.1908], ["Ba", 0.2591, 0.7279, 0.3747], ["Ba", 0.1782, 0.9934, 0.9686], ["Ba", 0.5231, 0.595, 0.2935], ["O", 0.6729, 0.7267, 0.9204], ["Ba", 0.7458, 0.8771, 0.3912], ["O", 0.2495, 0.3081, 0.4154], ["O", 0.6186, 0.2189, 0.038], ["O", 0.5698, 0.8108, 0.5945], ["La", 0.9674, 0.1885, 0.2126], ["O", 0.373, 0.0954, 0.5109], ["O", 0.6325, 0.4652, 0.3968], ["La", 0.4854, 0.8758, 0.2024], ["O", 0.5842, 0.9798, 0.3255], ["O", 0.4101, 0.6833, 0.805], ["O", 0.6866, 0.0268, 0.5415], ["La", 0.7707, 0.5776, 0.8201], ["O", 0.3313, 0.1541, 0.9546], ["Ba", 0.9681, 0.346, 0.7335], ["O", 0.8456, 0.5636, 0.2413], ["O", 0.4683, 0.4532, 0.8969], ["La", 0.3049, 0.53, 0.8175], ["O", 0.41, 0.9274, 0.8231], ["O", 0.8872, 0.6238, 0.9711], ["La", 0.5681, 0.8239, 0.7805], ["O", 0.8353, 0.1222, 0.835], ["O", 0.836, 0.106, 0.0839], ["La", 0.4795, 0.3489, 0.059], ["O", 0.3927, 0.7122, 0.1619]]}, "structure_after_r2scan": {"lattice_angstrom": [[12.029, -0.021, -0.134], [-0.021, 12.593, 0.096], [-0.134, 0.096, 12.571]], "sites_fractional": [["La", 0.6941, 0.1175, 0.7048], ["Ba", 0.1812, 0.2737, 0.0262], ["La", 0.0732, 0.2517, 0.4778], ["O", 0.6395, 0.5353, 0.6771], ["La", 0.2675, 0.8225, 0.7238], ["La", 0.4953, 0.9515, 0.4989], ["O", 0.5819, 0.4842, 0.1362], ["O", 0.9019, 0.5421, 0.6959], ["Ba", 0.5025, 0.3008, 0.4387], ["La", 0.0265, 0.7607, 0.9205], ["La", 0.2337, 0.6479, 0.0951], ["La", 0.5629, 0.3763, 0.7544], ["O", 0.9047, 0.3076, 0.372], ["O", 0.142, 0.5801, 0.2398], ["La", 0.8298, 0.9826, 0.9566], ["La", 0.1983, 0.9647, 0.4798], ["O", 0.8342, 0.0586, 0.3098], ["Ba", 0.2945, 0.129, 0.2849], ["O", 0.9306, 0.1746, 0.5827], ["O", 0.657, 0.9842, 0.8473], ["O", 0.1251, 0.0957, 0.1321], ["O", 0.0022, 0.9513, 0.8956], ["Ba", 0.3155, 0.1666, 0.6952], ["La", 0.2751, 0.4222, 0.2694], ["O", 0.6745, 0.2776, 0.5909], ["La", 0.9943, 0.4751, 0.3094], ["Ba", 0.034, 0.6607, 0.5971], ["O", 0.1029, 0.1032, 0.3768], ["O", 0.6563, 0.2336, 0.3117], ["La", 0.8065, 0.2648, 0.9671], ["O", 0.3232, 0.8283, 0.5534], ["Ba", 0.9868, 0.9979, 0.6997], ["Ba", 0.0405, 0.9093, 0.2143], ["O", 0.1552, 0.3033, 0.6452], ["Ba", 0.5033, 0.6238, 0.9996], ["O", 0.2945, 0.4603, 0.0762], ["O", 0.5194, 0.005, 0.0975], ["Ba", 0.4702, 0.6334, 0.601], ["O", 0.0605, 0.4817, 0.4784], ["O", 0.074, 0.7963, 0.7426], ["O", 0.6506, 0.7683, 0.2337], ["O", 0.3956, 0.4264, 0.6722], ["La", 0.7772, 0.6991, 0.1028], ["La", 0.7841, 0.1705, 0.4532], ["O", 0.0014, 0.3233, 0.9286], ["O", 0.2335, 0.6088, 0.6541], ["O", 0.8695, 0.3317, 0.1327], ["O", 0.5323, 0.1873, 0.7702], ["O", 0.1612, 0.6177, 0.9238], ["La", 0.2482, 0.4471, 0.5516], ["O", 0.1493, 0.8143, 0.0636], ["La", 0.4962, 0.0838, 0.9276], ["Ba", 0.0009, 0.4801, 0.0439], ["O", 0.1024, 0.3385, 0.2263], ["O", 0.0777, 0.8311, 0.4214], ["O", 0.1876, 0.9986, 0.6634], ["O", 0.8855, 0.8414, 0.0825], ["O", 0.7402, 0.4013, 0.8528], ["O", 0.3608, 0.5373, 0.4119], ["Ba", 0.7755, 0.4523, 0.5452], ["La", 0.7242, 0.3967, 0.2355], ["O", 0.3363, 0.9119, 0.3344], ["O", 0.4, 0.2928, 0.2196], ["La", 0.6641, 0.1012, 0.1905], ["Ba", 0.2491, 0.7173, 0.3795], ["Ba", 0.2013, 0.9939, 0.9684], ["Ba", 0.5391, 0.6023, 0.3028], ["O", 0.6678, 0.7175, 0.927], ["Ba", 0.7626, 0.886, 0.3833], ["O", 0.2624, 0.3094, 0.4221], ["O", 0.6157, 0.2232, 0.0382], ["O", 0.5618, 0.818, 0.6269], ["La", 0.9699, 0.1847, 0.2166], ["O", 0.3806, 0.0875, 0.51], ["O", 0.6434, 0.4571, 0.3915], ["La", 0.4795, 0.8717, 0.2117], ["O", 0.5852, 0.9735, 0.33], ["O", 0.4065, 0.6865, 0.8075], ["O", 0.6941, 0.0232, 0.5432], ["La", 0.7716, 0.5763, 0.8154], ["O", 0.328, 0.1704, 0.9372], ["Ba", 0.9654, 0.3281, 0.735], ["O", 0.8441, 0.5583, 0.2189], ["O", 0.4624, 0.4529, 0.8965], ["La", 0.2974, 0.5345, 0.8169], ["O", 0.3948, 0.9336, 0.8392], ["O", 0.8931, 0.6291, 0.9632], ["La", 0.5578, 0.83, 0.8045], ["O", 0.8398, 0.1373, 0.8295], ["O", 0.8345, 0.1069, 0.0833], ["La", 0.4701, 0.3497, 0.0582], ["O", 0.3987, 0.7018, 0.1695]]}, "notes_on_the_results": {"known_limit": "Against 12 measured cases on GaN and SiC, ten of this method's conduction edges were within about 0.8 eV, as often high as low. MgO's was about 3 eV too low, and that of an oxide of Al and Ti 1.5 eV too high. So a change in the barrier for electrons between insulators was no better than predicting none. "}, "run_times": ["r²SCAN and HSE06 on the channel's crystal in our DFT code (8 atoms): 8 s on 16 vCPUs (Intel Xeon).", "melt, quench and vibrations of the glass with PET-MAD, 6 runs (92 atoms): 1,150 to 1,596 s each on 4 vCPUs (AMD EPYC).", "r²SCAN relaxation of the glass in our DFT code, 6 runs (92 atoms): 134 to 683 s each on 16 vCPUs (AMD EPYC, Intel Xeon).", "levels of the glass in our DFT code, once with HSE06 and twice with dielectric-dependent PBE0, 6 runs (92 atoms): 277 to 799 s each on 16 vCPUs (AMD EPYC, Intel Xeon).", "melt and quench of the insulator on the channel with PET-MAD, 10 runs (265 atoms): 785 to 1,496 s each on 16 vCPUs (AMD EPYC, Intel Xeon).", "r²SCAN relaxation of the stack in our DFT code, 10 runs (361 atoms): 229 to 478 s each on 16 vCPUs (AMD EPYC, Intel Xeon)."]}